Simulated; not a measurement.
{"series": "infrared bands: on several surfaces: first HfCl₄ binds at X–H and loses Cl as HCl; and in this step N₂H₄ replaces the grafted group's Cl with NHNH₂, releasing HCl", "what_changes": "the surface", "about": "These values are gathered from the members' own records, and the series may have further members that aren't given here. A pair of members is compared in the methods that have both. The methods disagree on it if two put it in opposite orders, each by more than any stated margin, and it's otherwise too close to tell if one is within that margin. Signs are counted likewise. A percentage is null where the mean size is within the margin. Agreement between methods doesn't show that they're right.", "quantities": [{"quantity": "the harmonic wavenumber of the mean N–H stretch of NH on M and N, after the step, in cm⁻¹", "methods_and_checks": ["Plane-wave PAW DFT on slabs in VASP 6.6.1, with each method's force constants at its own minimum, for the atoms around the named group alone. In the quantity's name, M stands for an added group's central atom, A for one of the face's own atoms other than C, N, O or a chalcogen, and Hal for a halogen. A mean is over r²SCAN+rVV10's modes of that motion, by our code's assignment, whatever their phase or intensity, so neither it nor a highest mode need be where a member's band peaks. The other methods' modes are matched to those. Anharmonicity, which these values lack, lowers a stretch of H by about 4%, or more if it's hydrogen-bonded. Against 27 measured bands of groups on oxides and nitrides, mostly as powders or films, r²SCAN+rVV10's wavenumbers (with anharmonicity for stretches of H, and otherwise harmonic) are a median 1.5% off, or 27 cm⁻¹, with 11 too high. 25 are within 6%, and the worst is 9% off. Of 24 differences of 20 cm⁻¹ or more between like bands, 19 have the right sign, and their median error is 60%. 2 more measured bands couldn't be matched with a calculated one. 1 hadn't finished, and couldn't turn the verdict. That missed our marks, which were a median of 2.5%, nine in ten within 6%, four signs in five, and differences to 50%."], "members": [{"member": "α-cristobalite SiO₂(101) with 4.9 single silanols per nm²", "note": "Here it's the mean N–H stretch of NH on Hf and N.", "r²SCAN+rVV10": 3485.0, "rev-vdW-DF2": 3379.0, "PBEsol": 3400.0}, {"member": "β-Si₃N₄(0001) with 6.0 NH₂ and 6.0 NH per nm²", "note": "Here it's the mean N–H stretch of NH on Hf and N.", "r²SCAN+rVV10": 3465.0, "rev-vdW-DF2": 3358.0, "PBEsol": 3388.0}], "agreement": {"margin": 10.0, "all methods": {"on_each_member's_sign": {"agree": 2, "disagree": 0}, "on_each_pair's_order": {"agree": 1, "disagree": 0}}, "rev-vdW-DF2 against r²SCAN+rVV10": {"on_each_member's_sign": {"agree": 2, "disagree": 0}, "on_each_pair's_order": {"agree": 1, "disagree": 0}, "mean_difference": -106.0, "mean_absolute_difference_as_percent_of_the_mean_size": 3.1, "mean_absolute_difference_in_changes_between_members_as_percent_of_their_mean_size": 5.0}, "PBEsol against r²SCAN+rVV10": {"on_each_member's_sign": {"agree": 2, "disagree": 0}, "on_each_pair's_order": {"agree": 1, "disagree": 0}, "mean_difference": -81.0, "mean_absolute_difference_as_percent_of_the_mean_size": 2.3, "mean_absolute_difference_in_changes_between_members_as_percent_of_their_mean_size": 40.0}}}, {"quantity": "the harmonic wavenumber of the mean N–H stretch of NH₂ on M and N, after the step, in cm⁻¹", "methods_and_checks": ["Plane-wave PAW DFT on slabs in VASP 6.6.1, with each method's force constants at its own minimum, for the atoms around the named group alone. In the quantity's name, M stands for an added group's central atom, A for one of the face's own atoms other than C, N, O or a chalcogen, and Hal for a halogen. A mean is over r²SCAN+rVV10's modes of that motion, by our code's assignment, whatever their phase or intensity, so neither it nor a highest mode need be where a member's band peaks. The other methods' modes are matched to those. Anharmonicity, which these values lack, lowers a stretch of H by about 4%, or more if it's hydrogen-bonded. Against 27 measured bands of groups on oxides and nitrides, mostly as powders or films, r²SCAN+rVV10's wavenumbers (with anharmonicity for stretches of H, and otherwise harmonic) are a median 1.5% off, or 27 cm⁻¹, with 11 too high. 25 are within 6%, and the worst is 9% off. Of 24 differences of 20 cm⁻¹ or more between like bands, 19 have the right sign, and their median error is 60%. 2 more measured bands couldn't be matched with a calculated one. 1 hadn't finished, and couldn't turn the verdict. That missed our marks, which were a median of 2.5%, nine in ten within 6%, four signs in five, and differences to 50%."], "members": [{"member": "α-cristobalite SiO₂(101) with 4.9 single silanols per nm²", "note": "Here it's the mean N–H stretch of NH₂ on Hf and N.", "r²SCAN+rVV10": 3476.0, "rev-vdW-DF2": 3365.0, "PBEsol": 3389.0}, {"member": "β-Si₃N₄(0001) with 6.0 NH₂ and 6.0 NH per nm²", "note": "Here it's the mean N–H stretch of NH₂ on Hf and N.", "r²SCAN+rVV10": 3454.0, "rev-vdW-DF2": 3337.0, "PBEsol": 3345.0}], "agreement": {"margin": 10.0, "all methods": {"on_each_member's_sign": {"agree": 2, "disagree": 0}, "on_each_pair's_order": {"agree": 1, "disagree": 0}}, "rev-vdW-DF2 against r²SCAN+rVV10": {"on_each_member's_sign": {"agree": 2, "disagree": 0}, "on_each_pair's_order": {"agree": 1, "disagree": 0}, "mean_difference": -114.0, "mean_absolute_difference_as_percent_of_the_mean_size": 3.3, "mean_absolute_difference_in_changes_between_members_as_percent_of_their_mean_size": 27.3}, "PBEsol against r²SCAN+rVV10": {"on_each_member's_sign": {"agree": 2, "disagree": 0}, "on_each_pair's_order": {"agree": 1, "disagree": 0}, "mean_difference": -98.0, "mean_absolute_difference_as_percent_of_the_mean_size": 2.8, "mean_absolute_difference_in_changes_between_members_as_percent_of_their_mean_size": 100.0}}}, {"quantity": "the harmonic wavenumber of the mean scissor of NH₂ on M and N, after the step, in cm⁻¹", "methods_and_checks": ["Plane-wave PAW DFT on slabs in VASP 6.6.1, with each method's force constants at its own minimum, for the atoms around the named group alone. In the quantity's name, M stands for an added group's central atom, A for one of the face's own atoms other than C, N, O or a chalcogen, and Hal for a halogen. A mean is over r²SCAN+rVV10's modes of that motion, by our code's assignment, whatever their phase or intensity, so neither it nor a highest mode need be where a member's band peaks. The other methods' modes are matched to those. Anharmonicity, which these values lack, lowers a stretch of H by about 4%, or more if it's hydrogen-bonded. Against 27 measured bands of groups on oxides and nitrides, mostly as powders or films, r²SCAN+rVV10's wavenumbers (with anharmonicity for stretches of H, and otherwise harmonic) are a median 1.5% off, or 27 cm⁻¹, with 11 too high. 25 are within 6%, and the worst is 9% off. Of 24 differences of 20 cm⁻¹ or more between like bands, 19 have the right sign, and their median error is 60%. 2 more measured bands couldn't be matched with a calculated one. 1 hadn't finished, and couldn't turn the verdict. That missed our marks, which were a median of 2.5%, nine in ten within 6%, four signs in five, and differences to 50%."], "members": [{"member": "α-cristobalite SiO₂(101) with 4.9 single silanols per nm²", "note": "Here it's the mean scissor of NH₂ on Hf and N.", "r²SCAN+rVV10": 1631.0, "rev-vdW-DF2": 1583.0, "PBEsol": 1566.0}, {"member": "β-Si₃N₄(0001) with 6.0 NH₂ and 6.0 NH per nm²", "note": "Here it's the mean scissor of NH₂ on Hf and N.", "r²SCAN+rVV10": 1622.0, "rev-vdW-DF2": 1573.0, "PBEsol": 1549.0}], "agreement": {"margin": 10.0, "all methods": {"on_each_member's_sign": {"agree": 2, "disagree": 0}, "on_each_pair's_order": {"agree": 0, "disagree": 0, "too_close_to_tell": 1}}, "rev-vdW-DF2 against r²SCAN+rVV10": {"on_each_member's_sign": {"agree": 2, "disagree": 0}, "on_each_pair's_order": {"agree": 0, "disagree": 0, "too_close_to_tell": 1}, "mean_difference": -48.5, "mean_absolute_difference_as_percent_of_the_mean_size": 3.0, "mean_absolute_difference_in_changes_between_members_as_percent_of_their_mean_size": null}, "PBEsol against r²SCAN+rVV10": {"on_each_member's_sign": {"agree": 2, "disagree": 0}, "on_each_pair's_order": {"agree": 0, "disagree": 0, "too_close_to_tell": 1}, "mean_difference": -69.0, "mean_absolute_difference_as_percent_of_the_mean_size": 4.2, "mean_absolute_difference_in_changes_between_members_as_percent_of_their_mean_size": null}}}]}